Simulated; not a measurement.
{"formula": "Ca3SnO", "space_group": "Pm-3m", "property": "point defect", "of": {"defect": "Sn vacancy"}, "method": {"name": "DD-RSH-CAM supercell at one k-point, with the atoms held where r²SCAN left them after a search in PBEsol, and corrected for its size", "program": "VASP 6.6.1, with our DFT code for the band gap and the permittivities, and pydefect 0.10.1 for the correction", "known_error": "Seven anion vacancies' levels were 0.2 eV from measured ones on average."}, "notes": ["The values leave out spin–orbit coupling.", "The remaining notes are on the crystal's structure and ground state.", "With spin–orbit coupling a gap in r²SCAN is usually too narrow, so it needn't be nearer the real one than the gap without."], "caution": "Some of these results are doubtful; see the notes after them.", "values": {"host_band_gap_eV": 0.19, "stable_charges": [2, 1, 0], "further_charges_may_be_stable": true, "transition_levels": [{"charges": "+2/+1", "above_valence_band_eV": 0.18, "below_conduction_band_eV": 0.01, "kind": "shallow donor"}, {"charges": "+1/0", "above_valence_band_eV": 0.19, "below_conduction_band_eV": 0.0, "kind": "shallow donor"}]}, "structure": {"cell": {"a": 4.817}, "sites": [["Ca", "3c", 0, 0.5, 0.5], ["Sn", "1a", 0, 0, 0], ["O", "1b", 0.5, 0.5, 0.5]], "relaxed_in": "r²SCAN", "starting_structure": "a measured one from the Crystallography Open Database"}, "ground_state": {"method": "r²SCAN", "program": "our DFT code", "energy_above_hull_meV_per_atom": 0, "magnetic_order": "none"}, "notes_on_the_results": {"notes": ["Charges from +4 to 0 were calculated, in a supercell of 50 atoms whose images lie 10.8 Å apart. There, at one mean-value k-point, away from Γ, VASP relaxed ten defect structures with PBEsol, and then, with r²SCAN, the best at each charge that the defect held. A relaxation stops, often at its first step in the second functional, once it is predicted to gain under 4 meV more in the first or 8 meV in the second, and that gain is counted. One that runs out of steps may have up to 50 meV left. The size correction (after Kumagai and Oba) uses a static permittivity of 26, from our DFT code's perturbation theory with r²SCAN. That functional gives this crystal a direct gap of only 0.14 eV, so the permittivity is a rough one, from a coarse k-mesh that avoids the points of high symmetry.", "VASP then ran DD-RSH-CAM on three of the defect's structures and on the perfect cell, with the atoms held. Those are the states that were stable in r²SCAN or might become so, and the hybrid hasn't tested any other charge. The valence-band top is the perfect cell's highest level, moved by r²SCAN's step from its k-point to the true top, and the gap of 0.2 eV is DD-RSH-CAM's by our DFT code. DD-RSH-CAM's share of exact exchange falls from 100% at short range to 5% at long range, which is the inverse of the crystal's electronic permittivity, and is half way between at 0.4 Å.", "As the Fermi level rises through the gap, the defect's charge goes from +2 to +1, then 0. (+2/+1) is shallow: no deeper state of its electron was found, and a hydrogen-like model with a calculated band mass of 0.14 free-electron masses binds it by roughly 0.011 eV. (+1/0) is shallow: no deeper state of its electron was found, and a hydrogen-like model with a calculated band mass of 0.14 free-electron masses binds it by under 0.01 eV. No negative state was found to be stable in the gap.", "Counting from the valence-band top, the study from r²SCAN's energies, in HSE06's gap of 0.4 eV, has (+2/+1) shallow, about 0.011 eV from the conduction-band bottom by a hydrogen-like model; (+1/0) shallow, under 0.01 eV from the conduction-band bottom by a hydrogen-like model.", "At a charge of +2, its 12 nearest Ca (at first 3.41 Å away) move about 0.1 Å outwards.", "No run was made at a negative charge, since the search stops where PBEsol shows no level of the defect's own for more electrons, so such a state isn't ruled out.", "With so narrow a gap in r²SCAN the bands are far from parabolic, so the band mass is rough, and so is a shallow level's depth.", "A shallow level's depth isn't the hybrid's own, since the model takes its mass and permittivity from the study in r²SCAN. In our tests on nine oxides of Zn, Cd or main-group metals, DD-RSH-CAM's gap was always wider than the measured one, by 0.7 eV on average. So this gap may be too wide, and levels may lie nearer one edge or both than is given.", "The remaining notes are on the crystal's structure and ground state.", "In r²SCAN, a gap as narrow as this crystal's is often half the real one, or less."]}, "run_times": {"this_property": ["Our DFT code, r²SCAN DFPT permittivity and Born charges with their ground state, 2 runs (5 atoms): 31 s (5×5×5 k-mesh) and 4.3 min (500 k-points, 1,960-point non-uniform k-mesh for the field's response in a reduced basis) on 4 vCPUs (AMD EPYC).", "Our DFT code, RPA@r²SCAN dielectric matrix at one q-point with its ground state (5 atoms, 4 k-points, 1,003 empty bands, 150 eV screening cutoff): 6 s on 16 vCPUs (AMD EPYC).", "Our DFT code, DD-RSH-CAM single point (5 atoms, 128 k-points): 13 s on 16 vCPUs (AMD EPYC).", "Our DFT code, DD-RSH-CAM's screened stand-in single point with band energies, 4 runs (5 atoms, 128 k-points, bands at 2 k-points): 20 to 22 s each on 16 vCPUs (AMD EPYC), summing to 86 s.", "Our DFT code, HSE06 single point (5 atoms, 128 k-points): 9 s on 16 vCPUs (AMD EPYC).", "Our DFT code, HSE06 single point with band energies, 4 runs (5 atoms, 128 k-points, bands at 2 k-points): 16 to 19 s each on 16 vCPUs (AMD EPYC), summing to 69 s.", "Our DFT code, r²SCAN single point with band energies (5 atoms, 256 k-points, bands at 4 k-points): 5 s on 4 vCPUs (AMD EPYC).", "Our DFT code, r²SCAN DFPT Γ-point phonons with their ground state (5 atoms, 5×5×5 k-mesh): 1.7 min on 4 vCPUs (AMD EPYC).", "pydefect, finite-size charge corrections, 13 runs: 2 to 3 s each on 4 vCPUs (AMD EPYC), summing to 33 s.", "Its runs, timed or not, include those on the perfect crystal, and the semilocal search for the defect's structures."]}}